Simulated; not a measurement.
{"formula": "La2H2ICl3", "space_group": "P3m1", "property": "Bader charges", "method": {"name": "r²SCAN+rVV10, with Bader's analysis of the density", "program": "our DFT code", "known_error": "In our tests on over 100 crystals, our DFT code's and VASP's mean charges of an element differed by 0.01 e in the median, and by about 0.3 e at most, in perchlorates, where our DFT code's match a calculation with all the electrons."}, "notes": ["Sites are numbered by element in the order of the structure's list, and are given only where an element's atoms differ by 0.05 e or more.", "A Bader charge is not an oxidation state: in a salt it's usually smaller, and in an alloy it also counts how the atoms share the space.", "Our own script averages the atoms' charges, and gives any maximum of the density on a bond between two like atoms of a non-metal or metalloid to those atoms.", "The values leave out spin–orbit coupling.", "The remaining notes are on the crystal's structure and ground state.", "The gap of a halide in r²SCAN+rVV10 is typically 25 to 35% too narrow, by our tests.", "With spin–orbit coupling a gap in r²SCAN+rVV10 is usually too narrow, so it needn't be nearer the real one than the gap without."], "caution": "The crystal's structure or ground state is in some doubt; see the notes after the results.", "structure": {"cell": {"a": 4.083, "c": 13.5}, "sites": [["La", "1a", 0, 0, 0], ["La", "1a", 0, 0, 0.4691], ["H", "1b", "1/3", "2/3", 0.4691], ["H", "1c", "2/3", "1/3", 0.9959], ["I", "1b", "1/3", "2/3", 0.8339], ["Cl", "1b", "1/3", "2/3", 0.1283], ["Cl", "1c", "2/3", "1/3", 0.3389], ["Cl", "1c", "2/3", "1/3", 0.5993]], "relaxed_in": "r²SCAN+rVV10", "starting_structure": "a calculated one from the Open Quantum Materials Database"}, "values": {"mean_charges_e": {"La": 1.96, "H": -0.6, "I": -0.58, "Cl": -0.72}, "charges_of_unlike_sites_e": {"La1": 1.9, "La2": 2.02}, "mean_basin_volumes_Å3": {"La": 20.1, "H": 8.5, "I": 42.9, "Cl": 31.3}}, "ground_state": {"method": "r²SCAN+rVV10", "program": "our DFT code", "energy_above_hull_meV_per_atom": 4, "magnetic_order": "none"}, "notes_on_the_results": {"notes": ["The remaining notes are on the crystal's structure and ground state.", "The crystal's relaxation moved far from the starting structure."]}, "run_times": {"this_property": ["Our DFT code, r²SCAN+rVV10 single point with Bader charges (8 atoms, 225 k-points): 19 s on 4 vCPUs (Intel Xeon)."]}}